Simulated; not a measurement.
{"formula": "Ba2Fe2P2N", "space_group": "C2/m", "property": "band gap", "method": {"name": "HSE06, without phonons or spin–orbit coupling", "program": "dft", "known_error": "In our tests on 44 magnetic insulators of 3d metals, HSE06 missed the measured gap, mostly an edge of absorption, by 0.7 eV on average, and was usually too wide."}, "notes": ["Whether the gap is direct is judged in the zone of the magnetic cell, which is 4 times as large as the crystal's primitive cell and folds its bands.", "HSE06 can open a false gap in a magnetic chalcogenide, pnictide or intermetallic compound of V, Cr, Fe, Co or Ni that is really a metal, or make a real gap far too wide: in one of our tests three times the measured one.", "The remaining notes are on the crystal's structure and ground state.", "r²SCAN's large moments can open a gap in a chalcogenide or pnictide of Fe, Co or Ni that is really a metal, as FeSe is, though a real gap may also be over twice as wide.", "r²SCAN can choose the wrong magnetic order, or give one to a crystal that really has none."], "caution": "The crystal's structure or ground state is in some doubt; see the notes after the results.", "structure": {"cell": {"a": 11.454, "b": 3.992, "c": 7.459, "beta": 122.07}, "sites": [["Ba", "4i", 0.447, 0, 0.6922], ["Fe", "4i", 0.1799, 0, 0.0649], ["P", "4i", 0.2002, 0, 0.7648], ["N", "2a", 0, 0, 0]], "relaxed_in": "r²SCAN", "starting_structure": "a calculated one from the Alexandria database"}, "values": {"band_gap_eV": 1.15, "gap_type": "indirect", "least_direct_gap_eV": 1.29}, "ground_state": {"method": "r²SCAN", "program": "dft", "energy_above_hull_meV_per_atom": 0, "band_gap_eV": 0.46, "magnetic_order": "antiferromagnetic"}, "notes_on_the_results": {"notes": ["The remaining notes are on the crystal's structure and ground state.", "In its magnetic order, a distortion shifts atoms by up to 0.03 Å, which is averaged out in the structure that is given."]}, "run_times": {"this_property": ["HSE06 single point with band energies (28 atoms, 18 k-points, bands at 8 k-points, spin-polarised): 69 s on 32 vCPUs (AMD EPYC)."]}}